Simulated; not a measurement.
{"reaction": "BiI3 + NH3 → BiI2(NH2) + HI", "what": "Exchange of I in bismuth triiodide with NH3, in the gas", "ligands": {"NH2": "amido"}, "about": "Each species is calculated as one uncharged molecule in vacuum, in its lowest form found, whatever its form in a real solid, liquid or vapour. Molecules are chosen to fill series, and some have never been made.", "series": ["Exchange of I in MI3 with NH3, in the gas", "Exchange of X in BiX3 with NH3, in the gas"], "method": {"program": "The DFT code, in Gaussian basis sets, with all electrons and scalar relativity (X2C).", "structures": "Shapes, conformers and spins were searched with the learned potential OrbMol-v2. The lowest few of each spin were then relaxed in PBE0-D3(BJ), which also gave the harmonic vibrations. That used x2c-TZVPPall on C and H, and the energies' basis on other atoms.", "energies": "Single points on those structures, each with a search for lower electronic states, in x2c-TZVPPall (quadruple zeta from K on) with added diffuse functions, and with no counterpoise correction. Open shells are unrestricted, and so is a singlet where that lowers it. Each species has the spin that is lowest in ωB97M-V, which is the main method. ωB97M(2) is a double hybrid.", "CCSD(T)": "On restricted Hartree–Fock orbitals, in x2c-TZVPPall, plus MP2's change on going to x2c-QZVPPall with added diffuse functions. Hf to Hg instead have cc-pwCVTZ-PP and cc-pwCVQZ-PP, with core potentials. The valence is correlated, with any shells just under it, and the rest is frozen. It isn't extrapolated to a complete basis.", "thermal_terms": "An ideal gas at 1 bar, of rigid rotors with PBE0-D3(BJ)'s unscaled harmonic vibrations. The entropy of modes under about 100 cm⁻¹ is damped by Grimme's formula. Only one conformer counts, so entropies and free energies of floppy molecules are rough. All the methods share these terms, and the spin–orbit shift.", "charges_and_bond_orders": "Intrinsic charges and spin populations come from the DFT code's own form of intrinsic atomic orbitals, and bond orders are Wiberg–Mayer indices in similar orbitals.", "spin_orbit_coupling": "Its shift is that of self-consistent two-component PBE0, in a triple-zeta basis with spin–orbit core potentials on heavy atoms. A light degenerate radical has its first-order lowering instead, and a free F, Cl or Br atom has its hydride's shift plus that lowering (an atom's from the DFT code's built-in PBE atom)."}, "check_against_measurements": "This reaction counts as unchecked, as the check had too few cases like it. On 30 measured exchange enthalpies (nearly all the mean, per ligand, of replacing all of a centre's halides, methyls or hydrides with HF or water), ωB97M-V is off by a mean of 5 kJ/mol (11%), and passes the marks that were set beforehand.", "check_of_the_search": "Of 139 random reactions that were searched again, with 2.5 times the effort and other random starts, 0 of 263 species and 2 of 32 saddles came out over 4 kJ/mol lower. The largest fall in a barrier was 41 kJ/mol (13%). The reaction enthalpies moved by a mean of 0.1 kJ/mol (0.04%). That leaves out 1 whose repeat hadn't ended.", "products_less_reactants": {"enthalpy_at_298_K_kJ_per_mol": {"ωB97M-V": 115.3, "PBE0-D3(BJ)": 124.4, "r²SCAN-D4": 118.1, "ωB97M(2)": 118.5, "CCSD(T)": 116.4}, "agreement": "The 5 values agree on its sign. They span 9 kJ/mol, or 8% of ωB97M-V's.", "its_parts_kJ_per_mol": {"ωB97M-V electronic energy": 121.1, "spin–orbit shift": 7.0, "PBE0-D3(BJ) zero-point energy": -12.4, "heating to 298 K": -0.4}, "PBE0-D3(BJ)_entropy_at_298_K_J_per_mol_K": 19, "ωB97M-V_Gibbs_energy_at_1_bar_kJ_per_mol": {"298 K": 110, "500 K": 105, "700 K": 99}, "D3(BJ)_dispersion's_part_of_PBE0's_value_kJ_per_mol": 2.3}, "barrier": {"path": "One step, in the reactant's spin, in which one molecule of the co-reactant binds to the centre, and passes a hydrogen to the leaving ligand's donor atom. No other mechanism was searched, and one may be faster. Any complex of the two reactants isn't calculated here. Where a Lewis acid meets a base such as NH3 or H2O, the barrier from their complex can be higher by 100 kJ/mol or more.", "no_result": "In 48 tries the learned potential OrbMol-v2 found no saddle point that joins these reactants and products. That doesn't show that there is none."}, "species": [{"species": "BiI3", "name": "bismuth triiodide", "formula": "BiI3", "spin": "singlet", "starts_relaxed": {"by the learned potential": 16, "by DFT, until clearly higher": 3}, "in_PBE0-D3(BJ)": {"bonds_to_the_centre": [{"ligand": "I", "count": 3, "distances_Å": {"Bi–I": 2.794}, "bond_order": 0.95, "relaxed_force_constant_N_per_m": 135, "ligand's_intrinsic_charge_e": -0.22}], "angles_degrees": {"I–Bi–I": [100]}, "centre's_charge_e": {"intrinsic": 0.67, "Bader": 1.04}, "dipole_moment_D": 2.49, "highest_filled_level_eV": -7.61, "orbital_gap_eV": 4.62, "zero_point_energy_kJ_per_mol": 4.0, "entropy_at_298_K_J_per_mol_K": 396, "strongest_harmonic_infrared_bands_[cm⁻¹,km/mol]": [[170, 52]], "atoms_Å": "Bi 0.000 0.000 0.000; I 2.254 -1.475 -0.742; I 1.172 2.514 0.334; I -0.213 -0.781 2.674"}}, {"species": "NH3", "name": "ammonia", "formula": "H3N", "smiles": "N", "spin": "singlet"}, {"species": "BiI2(NH2)", "name": "amidodiiodobismuth", "formula": "H2BiI2N", "spin": "singlet", "starts_relaxed": {"by the learned potential": 24, "by DFT, until clearly higher": 3}, "in_PBE0-D3(BJ)": {"bonds_to_the_centre": [{"ligand": "I", "count": 2, "distances_Å": {"Bi–I": 2.818}, "bond_order": 0.9, "relaxed_force_constant_N_per_m": 103, "ligand's_intrinsic_charge_e": -0.28}, {"ligand": "NH2", "count": 1, "distances_Å": {"Bi–N": 2.116}, "bond_order": 0.92, "relaxed_force_constant_N_per_m": 225, "ligand's_intrinsic_charge_e": -0.32}], "angles_degrees": {"I–Bi–I": [102], "I–Bi–N": [97]}, "centre's_charge_e": {"intrinsic": 0.87, "Bader": 1.23}, "dipole_moment_D": 1.98, "highest_filled_level_eV": -7.48, "orbital_gap_eV": 5.05, "zero_point_energy_kJ_per_mol": 68.2, "entropy_at_298_K_J_per_mol_K": 400, "strongest_harmonic_infrared_bands_[cm⁻¹,km/mol]": [[174, 39], [523, 119], [666, 70], [1544, 23], [3519, 20]], "atoms_Å": "Bi 0.000 0.000 0.000; I 0.727 -2.498 1.083; I 1.975 1.713 1.041; N -1.506 0.480 1.406; H -1.194 1.218 2.027; H -1.733 -0.324 1.981"}}, {"species": "HI", "name": "hydrogen iodide", "formula": "HI", "smiles": "I", "spin": "singlet"}], "run_times": ["search over shapes, conformers and spins, with the learned potential OrbMol-v2, 4 runs (2 to 6 atoms): 10 to 29 s each on 4 vCPUs (AMD EPYC).", "PBE0-D3(BJ) relaxations and vibrations, in the DFT code, 2 runs (4 to 6 atoms): 347 to 459 s each on 8 vCPUs (AMD EPYC).", "single points in four functionals, with PBE0's charges and bond orders, in the DFT code, 2 runs (4 to 6 atoms): 114 to 134 s each on 8 vCPUs (AMD EPYC).", "PBE0-D3(BJ) relaxations and vibrations, in the DFT code, 2 runs (2 to 4 atoms): 7 to 9 s each on 4 vCPUs (AMD EPYC).", "single points in four functionals, with PBE0's charges and bond orders, in the DFT code, 2 runs (2 to 4 atoms): 8 to 15 s each on 4 vCPUs (AMD EPYC).", "PBE0 single points without and with spin–orbit coupling, in the DFT code, 4 runs (2 to 6 atoms): 3 to 20 s each on 4 vCPUs (AMD EPYC).", "CCSD(T) in a triple-zeta basis, and MP2 in a quadruple-zeta one, in the DFT code, 2 runs (4 to 6 atoms): 38 to 39 s each on 16 vCPUs (AMD EPYC).", "CCSD(T) in a triple-zeta basis, and MP2 in a quadruple-zeta one, in the DFT code, 2 runs (2 to 4 atoms): 3 s each on 4 vCPUs (AMD EPYC).", "search for the saddle point, with the learned potential OrbMol-v2 (8 atoms): 284 s on 4 vCPUs (AMD EPYC)."]}